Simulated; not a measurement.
{"formula": "Ba2GeO4", "space_group": "P2_1/c", "property": "point defect", "of": {"defect": "La on Ba's site", "site": ["Ba", "4e", 0.0355, -0.0012, 0.3028]}, "method": {"name": "HSE06 supercell at one k-point, with the atoms held where r²SCAN left them after a search in PBEsol, and corrected for its size", "program": "VASP 6.6.1, with our DFT code for the band gap and the permittivities, and pydefect 0.10.1 for the correction"}, "notes": ["VASP then ran HSE06 on four of the defect's structures and on the perfect cell, with the atoms held. Those are the states that were stable in r²SCAN or might become so, with any other spin that lay lowest in PBEsol but that neither of the two could hold, and the hybrid hasn't tested any other charge. The valence-band top is the perfect cell's highest level, moved by r²SCAN's step from its k-point to the true top, and the gap of 5.8 eV is HSE06's by our DFT code.", "This La has its usual valence at a charge of +1, so at −1 the last electrons may be trapped on the host's atoms beside it. Only the nearest neighbours are listed, so longer bonds may be left out.", "The remaining notes are on the crystal's structure and ground state.", "The gap in r²SCAN is typically 20 to 30% too narrow, by our tests."], "caution": "Some of these results are doubtful; see the notes after them.", "values": {"host_band_gap_eV": 5.83, "stable_charges": [1, -1], "transition_levels": [{"charges": "+1/-1", "above_valence_band_eV": 4.41, "below_conduction_band_eV": 1.42}]}, "structure": {"cell": {"a": 6.01, "b": 7.61, "c": 11.832, "beta": 118.13}, "sites": [["Ba", "4e", 0.0355, -0.0012, 0.3028], ["Ba", "4e", 0.3192, 0.658, 0.5793], ["Ge", "4e", 0.336, 0.2209, 0.5805], ["O", "4e", 0.1459, 0.1805, 0.1399], ["O", "4e", 0.231, 0.1826, 0.9269], ["O", "4e", 0.299, 0.5074, 0.073], ["O", "4e", 0.3457, 0.7222, 0.3249]], "relaxed_in": "r²SCAN", "starting_structure": "a calculated one from the Alexandria database"}, "ground_state": {"method": "r²SCAN", "program": "our DFT code", "energy_above_hull_meV_per_atom": 0, "magnetic_order": "none"}, "notes_on_the_results": {"notes": ["Charges from +1 to −1 were calculated, in a supercell of 56 atoms whose images lie 9.7 Å apart. There, at one mean-value k-point, away from Γ, VASP relaxed 13 defect structures with PBEsol, and then, with r²SCAN, the best at each charge that the defect held. A relaxation stops, often at its first step in the second functional, once it is predicted to gain under 4 meV more in the first or 8 meV in the second, and that gain is counted. One that runs out of steps may have up to 50 meV left. The size correction (after Kumagai and Oba) uses a static permittivity of 13 to 21 by axis. Of two sites it is on the one that is lowest at a charge of +1, by 0.53 eV in PBEsol. Its other charges were started only there, and on another site its levels may differ.", "As the Fermi level rises through the gap, the defect's charge goes from +1 to −1. (+1/−1) lies 4.41 eV above the valence-band top and 1.42 eV below the conduction-band bottom. It takes more than one electron at once (negative U), and there the charge 0 lies 0.81 eV higher.", "Counting from the valence-band top, the study from r²SCAN's energies, in the same gap, has (+1/−1) at 4.33 eV.", "At a charge of +1, it has 8 O at 2.45 to 2.87 Å, where Ba had 8 O at 2.67 to 3.00 Å. At a charge of −1, it has 7 O at 2.33 to 2.63 Å, where Ba had 8 O at 2.67 to 3.00 Å (of which 1 O is now 4.07 Å away), and one O atom has moved 1.9 Å off its site.", "At a charge of −1 at least one starting structure didn't settle, or rearranged the whole cell, and is left out. Where La has a partly filled d or f shell, its levels are less sure, since its structures and spins come from semilocal functionals, and a hybrid too can misplace such a shell.", "HSE06 often makes so wide a gap too narrow, by a few tenths of an eV or, in the widest, by over 2 eV, so levels may lie further from one edge or both than is given, and one just inside the true gap may be missed."], "on_the_method": {"known_error": "Twenty donors' levels were 0.13 eV from measured ones on average, but the eight deeper than 0.1 eV were 0.3 off and the worst 1.2."}}, "run_times": {"this_property": ["Our DFT code, r²SCAN single point (28 atoms, 24 k-points): 15 s on 4 vCPUs (AMD EPYC).", "Our DFT code, HSE06 single point with band energies (28 atoms, 12 k-points, bands at 1 k-point): 2.2 min on 16 vCPUs (AMD EPYC).", "Our DFT code, r²SCAN single point with band energies (28 atoms, 40 k-points, bands at 4 k-points): 11 s on 16 vCPUs (AMD EPYC).", "Our DFT code, r²SCAN DFPT Γ-point phonons, permittivity and Born charges with their ground state (28 atoms, 24 k-points, further k-points of its own for the field's response): 2.0 min on 16 vCPUs (AMD EPYC).", "pydefect, finite-size charge corrections, 20 runs: 2 s each on 4 vCPUs, summing to 40 s.", "Its runs, timed or not, include those on the perfect crystal, and the semilocal search for the defect's structures."]}}